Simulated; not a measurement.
{"formula": "La2AgSn2", "space_group": "P4/mbm", "property": "optical response and colour of a metal", "method": {"name": "r²SCAN", "program": "dft", "known_error": "In our tests on 21 metals, its reflectance near 633 nm missed the measured one by 4 percentage points in the median, but by 19 to 28 in copper, TiN and AuAl₂, and in an earlier test by 38 in VN."}, "notes": ["The spectrum is that of independent particles, without local fields or spin–orbit coupling. The free electrons' damping isn't calculated, but taken as 0.1 eV. The transitions between bands are smeared by 0.1 eV, and their lifetimes, which would smooth peaks and dips, are left out.", "A reflectance is a flat surface's at normal incidence, and the colour is that of its mirror reflection in daylight. They and ε are means over polarisations. The film is free-standing and has that mean ε, and the sunlight is AM1.5G. The sphere is far smaller than the wavelength, and a value for a range is a mean over photon energy.", "r²SCAN puts the filled d bands of Ag too high, so any transitions from them begin too low, in a true metal by some tenths of an eV. r²SCAN misplaces the f levels of La, so the transitions from or to them are unreliable.", "The lowest plasmon is taken as the first energy at which ε₁ rises through zero with an ε₂ under 2, or under 5 if that zero is sharp. The strongest peak of energy loss can lie far higher. Over 8 eV ε₁ often grazes zero, so the plasmon can be many eV wide, and another zero could have counted. Its energy hasn't been tested against measurement."], "structure": {"cell": {"a": 7.769, "c": 4.839}, "sites": [["La", "4g", 0.1727, 0.6727, 0], ["Ag", "2b", 0, 0, 0.5], ["Sn", "4h", 0.3672, 0.8672, 0.5]], "relaxed_in": "r²SCAN", "starting_structure": "a calculated one from the Alexandria database"}, "values": {"unscreened_plasma_energy_of_free_electrons_eV": 3.07, "least_unscreened_plasma_energy_over_polarisations_eV": 2.66, "polarisation_of_plasmon_and_onset": "across c", "lowest_plasmon_eV": 11.95, "interband_onset_eV": null, "reflectance_percent": {"450 nm": 45, "550 nm": 47, "633 nm": 48, "650 nm": 47}, "permittivity_at_633_nm": {"ε1": 4.9, "ε2": 18}, "interband_ε2": {"0.5 eV": 34, "0.75 eV": 21, "1 eV": 20, "1.25 eV": 17, "1.5 eV": 18, "2 eV": 18, "3 eV": 13, "5 eV": 7.8}, "colour_CIELAB": {"L*": 74, "a*": 1, "b*": 2, "C*": 3}, "sunlight_absorbed_by_an_opaque_piece_percent": 51, "daylight_through_a_10_nm_film_percent": 28, "width_of_hyperbolic_range_eV": 0.0, "absorption_of_a_small_sphere_in_water_um2_per_um3": {"400 to 700 nm": 15, "700 to 1350 nm": 5.9}, "mean_interband_ε2_from_800_to_2500_nm": 20}, "ground_state": {"method": "r²SCAN", "program": "dft", "energy_above_hull_meV_per_atom": 123, "magnetic_order": "none"}, "notes_on_the_results": {"notes": ["The free electrons' plasma energy is 3.07 eV (3.3 across c and 2.7 along c). The plasmon is given for light polarised across c, where the crystal conducts best. That polarisation's ε₁ first rises through zero at 0.78 eV, but with an ε₂ of 24 that is too damped to count as a plasmon. The lowest zero that is sharp, or has little loss, is the plasmon at 11.95 eV.", "For light polarised across c, the ε₂ of the transitions between bands is already over 1 at 0.3 eV, the lowest energy that is looked at, so no onset is given. A clear window, in which it stays under 1 just above the plasmon, is looked for only where the plasmon lies under 5 eV.", "At 633 nm, by axis, ε is 3.7 + 21i across c and 7.4 + 12i along c. Depending on the polarisation, it reflects 52% across c and 40% along c, a contrast of 12 points.", "The absorption of a small sphere of it in water has no strong, clear peak between 0.5 and 5 eV, but rises to 70 μm² per μm³ by 5 eV. The sphere's plasmon needs ε₁ near −3.5 and a small ε₂.", "From 2.86 eV to 4.61 eV, ε₁ is negative for one polarisation and positive for another, and that is the widest of several such stretches. But to count as hyperbolic it has to be larger in size than ε₂ in both, and no such range is 0.05 eV wide. Within that stretch it comes nearest at 3.93 eV, where ε is −2.2 + 11i across c and 2.6 + 12i along c."]}, "run_times": {"this_property": ["r²SCAN single point with independent-particle optics (10 atoms, 192 k-points, 96-point k-mesh for the optics, 198 bands, k·p interpolation between the k-points): 3.4 min on 4 vCPUs (Intel Xeon)."]}}